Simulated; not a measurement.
{"formula": "Zn(NH3)2Cl2", "space_group": "Ima2", "property": "relaxed structure and formation energy", "method": {"name": "r²SCAN+rVV10", "program": "dft", "known_error": "On molecular and organic crystals with hydrogen in our tests, none with a Hubbard U, it put 14 formation energies 0.1 eV per atom below their measured enthalpies, and made volumes 5% too small, on average. Its competing phases and elements may have used any of our builds. Put on one zero, their energies agreed within 0.13 meV per atom in nine of ten, but about one magnetic run in fifty ended in another state."}, "notes": ["A learned potential took the relaxation's first steps, and DFT finished it. No distortion of lower symmetry was looked for, except any that an order of spins or orbitals brings, so the crystal may be unstable against one.", "The hull is built from a list of measured and predicted phases of these elements, in the same method. Most of those were relaxed by a learned potential and then loosely by DFT, which in a few left the potential's cell as it was.", "The formation energy leaves out zero-point energy, which matters with so much hydrogen, and in our tests those of compounds rich in N–H bonds lay 0.06 to 0.19 eV per atom below their measured enthalpies.", "The cohesive energy is relative to free atoms, and not to free molecules.", "A label such as H1 counts that element's sites, in the structure's order.", "The formation energy is relative to hcp Zn, N₂ molecules, H₂ molecules and Cl₂ molecules.", "Our list of phases has no other structure of this formula, so none was compared.", "In a crystal of molecules, the gap in r²SCAN+rVV10 was typically 35 to 45% narrower than by G₀W₀ in our tests."], "structure": {"cell": {"a": 7.64, "b": 8.354, "c": 7.896}, "sites": [["Zn", "4b", 0.25, 0.1397, 0], ["N", "8c", 0.03, 0.2306, 0.4841], ["H", "8c", -0.0113, 0.1802, 0.5945], ["H", "8c", 0.0499, 0.1388, 0.4008], ["H", "8c", 0.0715, 0.7031, 0.4379], ["Cl", "4b", 0.25, 0.5174, 0.2609], ["Cl", "4b", 0.25, 0.5243, 0.7258]], "relaxed_in": "r²SCAN+rVV10", "before_relaxation": {"source": "a guess, made by putting other elements into another crystal's structure, and relaxing or resizing it with learned potentials", "space_group": "Ima2", "cell": {"a": 7.875, "b": 8.546, "c": 8.131}, "sites": [["Zn", "4b", 0.25, 0.1431, 0], ["N", "8c", 0.0345, 0.2293, 0.4922], ["H", "8c", 0.013, 0.1669, 0.5967], ["H", "8c", 0.0405, 0.1505, 0.3985], ["H", "8c", 0.0696, 0.7027, 0.4719], ["Cl", "4b", 0.25, 0.5103, 0.2691], ["Cl", "4b", 0.25, 0.5142, 0.7239]]}}, "values": {"formation_energy_eV_per_atom": -0.771, "energy_above_hull_meV_per_atom": 0, "cohesive_energy_eV_per_atom": 3.31, "band_gap_eV": 4.89, "gap_is_direct": true, "least_direct_gap_eV": 4.89, "density_g_per_cm3": 2.24, "volume_Å3_per_atom": 11.45, "magnetic_order": "none", "dimensions_of_bonding": 0, "is_polar": true, "nearest_neighbours_Å": {"N–H": 1.02, "Zn–N": 2.0, "Zn–Cl": 2.25}, "neighbours": {"Zn": "2 N at 2.00 Å (114° apart) and 2 Cl at 2.25 and 2.30 Å [ZnN₂Cl₂ tetrahedron, angles 105 to 114°]", "N": "3 H at 1.02 Å and 1 Zn at 2.00 Å", "H1": "1 N at 1.02 Å, facing 1 Cl at 2.63 Å (N–H···Cl 149°)", "H2 and H3": "1 N at 1.02 Å, facing 1 Cl at 2.47 to 2.49 Å (N–H···Cl 150 to 162°)", "Cl1 and Cl2": "1 Zn at 2.25 to 2.30 Å"}, "lowest_mixture_of_other_formulas": [{"formula": "NH4Cl", "space_group": "P-43m", "share_of_atoms": 0.545, "formation_energy_eV_per_atom": -0.706, "structure_is_from": "the Materials Project"}, {"formula": "Zn(NH2)Cl", "space_group": "I2_12_12_1", "share_of_atoms": 0.455, "formation_energy_eV_per_atom": -0.779, "structure_is_from": "our own calculations"}], "energy_above_that_mixture_meV_per_atom": -32}, "measured": ["Measured on Zn(NH3)2Cl2 (orthorhombic, Imma): density 2.1 g/cm³.", "Measured on Zn(NH3)2Cl2 (orthorhombic, Imma): formation enthalpy -699 kJ/mol."], "notes_on_the_results": {"notes": ["The strongest bonds, judged by their lengths, form separate ZnN₂H₆Cl₂ groups, and the shortest contact between those is H–H at 2.44 Å. Between atoms other than H it is N–Cl at 3.39 Å.", "No moments survive from a start with parallel spins.", "The band gap is direct, at Γ."]}, "run_times": {"relaxation_and_ground_state": ["The learned potential PET-MAD, first guess at the structure, which DFT may not use (22 atoms): 9 s on 4 vCPUs (AMD EPYC).", "r²SCAN+rVV10 single point (22 atoms, 32 k-points, spin-polarised): 23 s on 4 vCPUs (Intel Xeon).", "r²SCAN+rVV10 relaxation, 2 runs (22 atoms): 11 s (192 k-points, 2 steps) and 22 s (32 k-points, 9 steps) on 16 vCPUs (Intel Xeon).", "r²SCAN+rVV10 single point with band energies (22 atoms, 45 k-points, bands at 51 k-points): 8 s on 16 vCPUs (Intel Xeon).", "r²SCAN+rVV10 single point with band energies (22 atoms, 45 k-points, bands at 4 k-points): 12 s on 4 vCPUs (Intel Xeon).", "Together these used 14 vCPU-minutes."]}}